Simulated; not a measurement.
{"formula": "CaIrF6", "space_group": "Fm-3m", "property": "refractive index and optical absorption", "method": {"name": "r²SCAN by independent particles, moved to HSE06's gap, without excitons, local fields, phonons or spin–orbit coupling", "program": "our DFT code", "known_error": "We have no test on magnets, and in our tests on 54 other crystals with direct gaps over 1.2 eV, it missed the refractive index measured below the gap by 3% on average."}, "notes": ["Spin–orbit coupling, which is left out, may change the gap and this spectrum.", "The onsets share the error of HSE06's gap. In our one test on a magnet of a 4d or 5d metal HSE06's gap was about 2 eV wider than the measured one, and in 44 magnetic insulators of 3d metals it missed by 0.7 eV on average.", "The remaining notes are on the crystal's structure and ground state.", "The ground state's two gaps alone don't show whether spin–orbit coupling has inverted the bands.", "With spin–orbit coupling a gap in r²SCAN is usually too narrow, unless the bands are inverted, so it needn't be nearer the real one than the gap without.", "The magnetic orders were compared without spin–orbit coupling, which is strong on Ir, and can change which is lowest.", "r²SCAN can choose the wrong magnetic order, or give one to a crystal that really has none."], "caution": "Some of these results are doubtful; see the notes after them.", "values": {"refractive_index_at_long_wavelengths": 1.48, "electronic_permittivity": 2.18, "refractive_index_at_589_nm": 1.5, "abbe_number": null, "onset_of_direct_absorption_at_1_per_μm_eV": 5.54, "onset_above_band_gap_eV": 3.55, "onset_of_direct_absorption_at_10_per_μm_eV": 6.02, "direct_absorption_at_589_nm_per_μm": 0.15, "efficiency_of_an_ideal_solar_cell_0.5_μm_thick_by_direct_absorption_percent": 2.4}, "structure": {"cell": {"a": 8.355}, "sites": [["Ca", "4a", 0, 0, 0], ["Ir", "4b", 0.5, 0.5, 0.5], ["F", "24e", 0.2681, 0, 0]], "relaxed_in": "r²SCAN", "starting_structure": "a calculated one from the Alexandria database"}, "ground_state": {"method": "r²SCAN", "program": "our DFT code", "energy_above_hull_meV_per_atom": 14, "magnetic_order": "ferromagnetic", "kind_of_order_is_decided_in_this_method": false}, "repeats": [{"of": "an absorption spectrum", "report": ["Where the record gives no value, any figure that this repeat has for it isn't a value either.", "Optical spectrum by independent particles, in VASP with r²SCAN, on the structure that r²SCAN relaxed in our DFT code, without excitons, local fields, phonons or spin–orbit coupling. It takes from our DFT code what the highest bands add to ε₁. VASP's own direct gap at our DFT code's k-point is 0.38 eV, against 0.37 in our DFT code. VASP's spectrum is moved to the first run's gaps in HSE06, which weren't repeated here. VASP's usual k-meshes left some of the spectrum's values unsettled, so they are all from a denser run.", "It gives: Kane energy of the transition across the least direct gap, 0.00 eV; photon energy at which absorption reaches 1 per μm, 5.52 eV; height of the onset of absorption above the band gap, 3.53 eV; absorption coefficient at 589 nm, 0.14 per μm; birefringence at 589 nm, 0.028; long-wave birefringence by independent particles, 0.028; limiting solar efficiency of a film 500 nm thick, 2.2%.", "What follows moves so much on a coarser k-mesh that VASP's result doesn't count as converged, and so it is set aside: refractive index at 589 nm, 1.51 (1.50 on the coarser); electronic permittivity by independent particles, 2.21 (2.18 on the coarser).", "The order of its spins splits polarisations that the printed crystal makes alike, so we don't rely on its spread of the onsets."]}], "notes_on_the_results": {"notes": ["Every transition is moved up by 1.63 eV, which makes the least direct gap 1.99 eV, as in HSE06. That is also its band gap.", "The transition across r²SCAN's least direct gap, at X, is forbidden or nearly so: its Kane energy 2|p|²/m is under 0.01 eV. No transition at that point up to 3.0 eV higher has a mean Kane energy of 1 eV.", "Direct absorption that is under 1 per μm, but can still matter in a thick piece, begins at the least direct gap of 1.99 eV.", "Some polarisation reaches 1 per μm at 5.51 eV, but from 6.68 to 7.33 eV none does, and only at 8.28 eV do they all. In between, the strongest absorption falls back to 0.00 per μm, at 6.76 eV.", "Up to 9 eV, the mean ε₂, smoothed by 0.1 eV, has a peak of 2.0 at 6.2 eV.", "Light of 589 nm lies above the direct gap, so the index there is the real part of a complex one, which we haven't tested and which can change fast with the wavelength. The mean index doesn't rise from 656 nm to 486, where it is 1.49 and 1.49, so it has no Abbe number.", "Sunlight (AM1.5G) offers 14.9 mA/cm² above the band gap of 1.99 eV, of which a film 500 nm thick on a mirror, with no reflection at its front, absorbs 1.6. With only the radiative loss of a perfect absorber with that gap, a film's efficiency would be 2.4%. That is as uncertain as the absorption near the edge.", "The shift exceeds the gap that it corrects, so the strength of the absorption near the edge is uncertain. Where that absorption is strong, the index is uncertain too, even at long wavelengths. In a magnet one shift for all transitions is crude, and those within an ion's own shell, which colour many such crystals, are missing. Its magnetic order, with its orbitals, has less symmetry than the given structure, and so adds to any difference between polarisations. Domains, or warmth, would average that part out. If p, d or f levels of Ir form a band edge, spin–orbit coupling mixes them, which can brighten a weak or forbidden transition, though not one that parity forbids, and can shrink the spread between polarisations.", "The order of its spins splits polarisations that the given structure makes alike, so the spread of the onsets is unsure, and the birefringence may owe something to that order.", "A weaker band lies below the main absorption, and the onset at 1 per μm may be either's.", "The remaining notes are on the crystal's structure and ground state.", "The crystal lies 14 meV per atom above another structure of this formula, one built by analogy with a form of CaRhF₆, in space group R-3.", "The magnetic order is undecided, since the lowest states are too close to rank with confidence.", "The gap depends on the order: in r²SCAN and on the same k-points, another state, with opposed spins and no net moment, has a gap that is 0.08 eV wider.", "A distortion to a lower symmetry shifts atoms by up to 0.04 Å, which is averaged out in the structure that is given.", "Without a U, the gap in r²SCAN of a compound with moments on an open d shell can be several times too narrow.", "Spin–orbit coupling takes the ground state's largest spin moment from 0.51 to 0.03 μB."]}, "run_times": {"this_property": ["Our DFT code, HSE06 single point with band energies (8 atoms, 75 k-points, bands at 4 k-points, spin-polarised): 30 s on 16 vCPUs (AMD EPYC).", "Our DFT code, r²SCAN single point with independent-particle optics, 2 runs (8 atoms, 7×7×7 k-mesh, spin-polarised): 32 s (1 k-point for the optics, 21 empty bands) and 2.0 min (40 empty bands, k·p interpolation between the k-points) on 4 vCPUs (AMD EPYC).", "Together these used 18 vCPU-minutes."]}}